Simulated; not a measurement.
{"formula": "AlPS4", "space_group": "I222", "property": "electric field gradients and quadrupole couplings", "method": {"name": "r²SCAN+rVV10", "program": "dft", "known_error": "In our tests on 74 crystals, 83 quadrupole couplings of various elements lay typically 10% from the measured ones, and within 25% four times in five, though small ones can be far off."}, "notes": ["The gradients are for atoms at rest. Vzz is the tensor's principal value of largest size. A coupling is the size of eQVzz/h, for the isotope's tabulated quadrupole moment Q (Stone, IAEA, INDC(NDS)-0833, 2021).", "The remaining notes are on the crystal's structure and ground state.", "The gap in r²SCAN+rVV10 is typically 20 to 30% too narrow, by our tests."], "structure": {"cell": {"a": 5.652, "b": 5.681, "c": 9.124}, "sites": [["Al", "2a", 0, 0, 0], ["P", "2b", 0.5, 0, 0], ["S", "8k", 0.2233, 0.2941, 0.3765]], "relaxed_in": "r²SCAN+rVV10", "starting_structure": "a calculated one from the Materials Project"}, "values": {"sites": {"Al": {"Vzz_1e21_V_per_m2": -1.2, "asymmetry": 0.15, "Vzz_axis": "along a", "isotope": "27Al", "quadrupole_coupling_size_MHz": 4.24, "highest_NQR_line_MHz": 1.27}, "P": {"Vzz_1e21_V_per_m2": 0.3, "asymmetry": 0.66}, "S": {"Vzz_1e21_V_per_m2": 18.1, "asymmetry": 0.52, "isotope": "33S", "quadrupole_coupling_size_MHz": 30.3, "highest_NQR_line_MHz": 15.8}}}, "ground_state": {"method": "r²SCAN+rVV10", "program": "dft", "energy_above_hull_meV_per_atom": 10, "magnetic_order": "none"}, "notes_on_the_results": {"notes": ["By Löwdin's projections, Al's p orbital along the axis of Vzz holds 0.50 electrons, and the two across it 0.53 each on average. These counts move charge from anions to cations, so they compare only between sites with like neighbours, and to about 0.03 electron. In our tests an imbalance of under 0.2 electron followed the gradient poorly.", "The remaining notes are on the crystal's structure and ground state.", "The crystal lies 10 meV per atom above another structure of this formula, one built by analogy with a form of GaPS₄, in space group P2_1/c."]}, "run_times": {"this_property": ["r²SCAN+rVV10 single point with electric field gradients (6 atoms, 245 k-points): 12 s on 4 vCPUs (AMD EPYC).", "r²SCAN+rVV10 single point (6 atoms, 245 k-points): 17 s on 4 vCPUs (AMD EPYC).", "Together these used 1.9 vCPU-minutes."]}}